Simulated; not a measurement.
{"formula": "Sr4P2O", "space_group": "Cmce", "property": "orbital make-up of the electronic states", "method": {"name": "r²SCAN+rVV10, with Löwdin's projections of the states", "program": "our DFT code", "known_error": "In our tests on 61 crystals, our DFT code and VASP agreed within 0.05 eV on a centre and 1 point on a share nine times in ten, but another choice of orbitals often changes a share by 10 to 60% of itself, and typically moves a centre by 0.1 eV, or by 0.3 for an early metal's d and 0.7 for a metal's p."}, "notes": ["Our DFT code projects the states on free atoms' orbitals, made orthogonal by Löwdin's method, and our own script averages over energy, so counts and shares are approximate.", "A shell's centre is the mean energy of the middle 80% of its filled states, over all its element's atoms, and its marks are the means around their 10% and 90% points. Its count includes its share of the bonds, so a formally empty shell has one too.", "What a shell has below the lowest energy that is counted, as in the 2s bands of N, O and F, is left out, so its count can be short.", "Energies are from the valence-band top, and states are counted down to −12 eV. A shell may have gaps between its marks, so its centre is a mean and needn't be a level. Weight in a distant band can pull a mark far out, and the centre too.", "The shares of the highest filled and the lowest empty state are means over any states that are degenerate with them. Those within 0.3 eV can differ, since a flatter band nearby can outweigh that state.", "The rest of the states lies in shells that aren't named, such as most elements' outer s, or in no orbital, as between the atoms. Most metals' empty p shells aren't projected on, so their neighbours' counts and shares take in part of that weight.", "The empty d shell of Sr is projected on for the shares, and not for the counts.", "The d shell of Sr is wide enough to take in part of the neighbours' states, so its weight in the filled states can be too high.", "The remaining notes are on the crystal's structure and ground state.", "The gap in r²SCAN+rVV10 is typically 20 to 30% too narrow, by our tests."], "values": {"filled_shells": {"P 3p": {"electrons_per_atom": 4.9, "centre_eV": -0.89, "lower_mark_eV": -1.6, "upper_mark_eV": -0.3}, "O 2p": {"electrons_per_atom": 5.4, "centre_eV": -3.0, "lower_mark_eV": -3.6, "upper_mark_eV": -2.1}}, "shares_within_0.3_eV_of_the_valence_band_top_percent": {"P 3p": 81, "Sr 4d": 14, "O 2p": 1, "the rest": 4}, "shares_within_0.3_eV_of_the_conduction_band_bottom_percent": {"Sr 4d": 90, "P 3p": 4, "the rest": 5}, "shares_of_the_highest_filled_state_percent": {"P 3p": 79, "Sr 4d": 13, "O 2p": 4, "the rest": 4}, "shares_of_the_lowest_empty_state_percent": {"Sr 4d": 95, "the rest": 5}}, "structure": {"cell": {"a": 6.746, "b": 15.853, "c": 6.839}, "sites": [["Sr", "8e", 0.25, 0.0085, 0.25], ["Sr", "8f", 0, 0.1749, 0.9674], ["P", "8f", 0, 0.1351, 0.5099], ["O", "4a", 0, 0, 0]], "relaxed_in": "r²SCAN+rVV10", "starting_structure": "a calculated one from the Alexandria database"}, "ground_state": {"method": "r²SCAN+rVV10", "program": "our DFT code", "energy_above_hull_meV_per_atom": 0, "magnetic_order": "none"}, "run_times": {"this_property": ["Our DFT code, r²SCAN+rVV10 single point with density of states, 2 runs (14 atoms, 4×4×4 k-mesh, 648-point k-mesh for the density of states): 27 to 33 s each on 16 vCPUs (AMD EPYC).", "Of these, the runs added for the analysis of the shells (methods run: r²SCAN+rVV10) used 7.2 vCPU-minutes.", "Of these, the runs added for the analysis of the band edges (methods run: r²SCAN+rVV10) used 8.8 vCPU-minutes.", "A calculation may also rest on runs that weren't added for it."]}}